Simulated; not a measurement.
{"formula": "Ta2O5", "space_group": "Pmmn", "property": "band gap under pressure", "method": {"name": "r²SCAN, from cells of slightly less and more volume with the shape and atoms relaxed, at 0 K", "program": "dft", "known_error": "In our tests of r²SCAN on nine mostly stiff crystals without moments, the gap's dE/d ln V was on average 1.0 eV from the measured one and its dE/dP 7 meV per GPa, though a soft crystal's error per GPa can be many times that."}, "notes": ["The slopes leave out spin–orbit coupling, which can change them.", "The remaining notes are on the crystal's structure and ground state.", "The gap in r²SCAN is typically 20 to 30% too narrow, by our tests."], "caution": "Some of these results are doubtful; see the notes after them.", "values": {"gap_slope_with_pressure_meV_per_GPa": null, "gap_slope_with_log_volume_eV": null, "least_direct_gap_slope_with_log_volume_eV": null, "hydrostatic_bulk_modulus_GPa": 214}, "structure": {"origin_choice": 2, "cell": {"a": 3.837, "b": 13.004, "c": 3.876}, "sites": [["Ta", "4e", 0.25, 0.1041, 0.0299], ["O", "2a", 0.25, 0.25, 0.0062], ["O", "4e", 0.25, 0.1008, 0.5095], ["O", "4e", 0.25, 0.5649, 0.9973]], "relaxed_in": "r²SCAN", "starting_structure": "a calculated one from the Materials Project"}, "ground_state": {"method": "r²SCAN", "program": "dft", "energy_above_hull_meV_per_atom": 14, "band_gap_eV": 2.86, "band_gap_with_spin_orbit_eV": 2.85, "magnetic_order": "none"}, "notes_on_the_results": {"notes": ["With 2% less and more volume (steps of 0.02 in ln V), and the shape and atoms relaxed, the pressure changes by +4.58 and −3.98 GPa, which is a bulk modulus of 214 GPa. Each 1% of volume changes a by 0.33%, b by 0.27% and c by 0.40%.", "The r²SCAN gap changes by −31 meV when squeezed and by +39 meV when stretched. Those make no single slope. The squeezed side alone gives a dE/d ln V of 1.53 eV and the stretched side 1.94, and neither counts as a result.", "The least direct gap changes by −70 meV when squeezed and by +78 meV when stretched. Those make no single slope. The squeezed side alone gives a dE/d ln V of 3.48 eV and the stretched side 3.89, and neither counts as a result.", "The remaining notes are on the crystal's structure and ground state.", "The crystal lies 14 meV per atom above another structure of this formula, one built by analogy with a form of Nb₂O₅, in space group C2/c."]}, "run_times": {"this_property": ["r²SCAN relaxation in a fixed cell, 8 runs (14 atoms, 196 k-points): from 6 s (1 step) to 13 s (5 steps) on 16 vCPUs, summing to 87 s.", "r²SCAN single point with band energies, 3 runs (14 atoms, 50 k-points): from 9 s (bands at 31 k-points) to 11 s (bands at 43 k-points) on 4 vCPUs (AMD EPYC), summing to 30 s.", "Together these used 25 vCPU-minutes."]}}